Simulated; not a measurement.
{"formula": "RbK2GeSe3", "space_group": "C2/m", "property": "effective masses", "method": {"name": "r²SCAN+rVV10 without spin–orbit coupling or phonons, as the bare bands' conductivity masses, averaged over each edge's carriers at 300 K", "program": "The DFT code and BoltzTraP2 26.3.1", "known_error": "In our tests against HSE06 with spin–orbit coupling, r²SCAN's mean masses were 8% off for the electrons of 12 semiconductors and 13% off for the holes of nine, which were mostly too light."}, "notes": ["A carrier's mass is the harmonic mean over directions.", "The distance to the next band is the least at one k-point, among the states within 0.1 eV of the edge.", "Coordinates of k are in the reciprocal axes of the conventional cell.", "The remaining notes are on the crystal's structure and ground state.", "The gap in r²SCAN+rVV10 is typically 20 to 30% too narrow, by our tests."], "values": {"electron_mass_mₑ": 0.71, "electron_masses_by_direction_mₑ": {"at 14° from c": 0.52, "along b": 0.84, "at 14° from the normal to the bc plane": 0.9}, "electron_density_of_states_mass_mₑ": 1.1, "effective_density_of_conduction_states_at_300_K_per_cm3": 2.9e+19, "conduction_bottom_at": "near k = (0.37, 0.02, 0.33)", "distance_to_the_next_conduction_band_eV": 0.96, "hole_mass_mₑ": 1.5, "hole_masses_by_direction_mₑ": {"at 6° from the normal to the ab plane": 0.81, "along b": 1.6, "at 6° from a": 5.3}, "hole_density_of_states_mass_mₑ": 2.6, "effective_density_of_valence_states_at_300_K_per_cm3": 1.1e+20, "valence_top_at": "near k = (0.64, 0, 0.11)", "distance_to_the_next_valence_band_eV": 0.05}, "structure": {"cell": {"a": 9.061, "b": 12.955, "c": 8.453, "beta": 115.34}, "sites": [["Rb", "4g", 0, 0.1604, 0], ["K", "4f", 0.25, 0.25, 0.5], ["K", "4i", 0.2906, 0, 0.8205], ["Ge", "4i", 0.3855, 0, 0.3527], ["Se", "4i", 0.1341, 0, 0.3773], ["Se", "8j", 0.0908, 0.3514, 0.7962]], "relaxed_in": "r²SCAN+rVV10", "starting_structure": "a calculated one, made by putting other elements into a structure from the Materials Project or the Crystallography Open Database and relaxing it with the learned potential PET-OMat"}, "ground_state": {"method": "r²SCAN+rVV10", "program": "dft", "energy_above_hull_meV_per_atom": 6, "magnetic_order": "none"}, "run_times": {"this_property": ["r²SCAN+rVV10 single point with band energies, 5 runs (14 atoms, 3×3×3 k-mesh): from 12 s (bands at 44 k-points) to 27 s (bands at 320 k-points) on 16 vCPUs, summing to 1.8 min.", "r²SCAN+rVV10 single point with band energies (14 atoms, 3×3×3 k-mesh, bands at 2 k-points): 18 s on 4 vCPUs (Intel Xeon).", "BoltzTraP2, band interpolation and Boltzmann transport (14 atoms, 4 bands, 521 irreducible k-points): 4 s on 4 vCPUs (AMD EPYC).", "Together these used 29 vCPU-minutes."]}}